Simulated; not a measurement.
{"formula": "SrCaMgSbAs", "space_group": "Cmc2_1", "property": "point defect", "of": {"defect": "O on As's site"}, "method": {"name": "r²SCAN+rVV10 supercell at one k-point, searched from several starting structures in PBEsol, corrected for its size, and set against HSE06's band edges", "program": "VASP 6.6.1, with our DFT code for the band edges and the permittivity, and pydefect 0.10.1 for the correction"}, "notes": ["Charges from +1 to −3 were calculated, in a supercell of 50 atoms whose images lie 11.7 Å apart. There, at one mean-value k-point, away from Γ, VASP relaxed 21 defect structures with PBEsol, and then, with r²SCAN+rVV10, the best at each charge that the defect held. A relaxation stops, often at its first step in the second functional, once it is predicted to gain under 4 meV more in the first or 8 meV in the second, and that gain is counted. One that runs out of steps may have up to 50 meV left. The size correction (after Kumagai and Oba) uses a static permittivity of 13.5 to 15.1 by axis.", "O₂ is taken as no richer than at 1000 K and 1 bar, and all else is at 0 K.", "The remaining notes are on the crystal's structure and ground state.", "The gap in r²SCAN+rVV10 is typically 20 to 30% too narrow, by our tests.", "With spin–orbit coupling a gap in r²SCAN+rVV10 is usually too narrow, so it needn't be nearer the real one than the gap without."], "values": {"host_band_gap_eV": 1.56, "stable_charges": [1, 0, -1], "transition_levels": [{"charges": "+1/0", "above_valence_band_eV": 1.11, "below_conduction_band_eV": 0.45}, {"charges": "0/-1", "above_valence_band_eV": 1.32, "below_conduction_band_eV": 0.24}], "formation_energy_with_fermi_level_at_valence_band_top_eV": {"+1": 1.7, "0": 2.81, "-1": 4.13, "-2": 5.74, "-3": 7.99}, "formation_energy_with_fermi_level_in_mid_gap_eV": 2.48, "growth_for_these_energies": {"favours_the_defect": "most", "chemical_potentials_from_elements_at_0_K_eV": {"O": -6.23, "As": -2.28}, "in_equilibrium_with": ["solid SrMg₂As₂ from the Materials Project", "solid CaMg₂As₂ from the Materials Project", "solid Ca₅Sb₂As (structure by analogy)", "solid Sr₂MgSb₂ from OQMD", "solid Sr₂Ca₂Sb₂O from OQMD"]}, "unpaired_electrons": {"+1": 0, "0": 1, "-1": 0}, "capture_of_a_carrier": {"charge_before": 0, "captures": "hole", "zero_phonon_line_eV": 1.11, "relaxation_energy_eV": 0.42, "mean_phonon_energy_meV": 29, "huang_rhys_factor": 14.6, "classical_barrier_to_nonradiative_capture_eV": 0.28, "emission_peak_if_radiative_eV": 0.69, "emission_width_at_300_K_eV": 0.37}}, "structure": {"cell": {"a": 4.494, "b": 17.094, "c": 7.605}, "sites": [["Sr", "4a", 0, 0.2106, 0], ["Ca", "4a", 0, 0.0344, 0.3557], ["Mg", "4a", 0, 0.4036, 0.1879], ["Sb", "4a", 0, 0.4348, 0.5639], ["As", "4a", 0, 0.1676, 0.5975]], "relaxed_in": "r²SCAN+rVV10", "starting_structure": "a calculated one from the Open Quantum Materials Database"}, "ground_state": {"method": "r²SCAN+rVV10", "program": "our DFT code", "energy_above_hull_meV_per_atom": 0, "magnetic_order": "none"}, "notes_on_the_results": {"notes": ["Aligned by the mean electrostatic potential, HSE06's valence-band top lies 0.20 eV below r²SCAN+rVV10's, and its conduction-band bottom 0.08 eV above r²SCAN+rVV10's, whose gap is 1.29 eV with the supercell's settings. These values leave out spin–orbit coupling, which narrows the ground state's gap by 0.14 eV. Unless it is said below, a deep level stays put while those edges move, so its depth changes by that edge's shift.", "At a charge of +1, it has 2 Mg at 2.04 Å, 1 Ca at 2.35 Å and 1 Sr at 3.06 Å, where As had 2 Mg at 2.65 Å, 1 Ca at 2.93 Å and 3 Sr at 3.15 Å (of which 2 Sr are now 4.14 Å away), and lies 1.0 Å off the site. At a charge of 0, with one unpaired electron and 37% of the atoms' spin on one O and one Sr, it has 2 Mg at 2.01 to 2.03 Å, 2 Ca at 2.29 to 2.42 Å and 1 Sr at 3.30 Å, where As had 2 Mg at 2.65 Å, 1 Ca at 2.93 Å and 3 Sr at 3.15 Å (of which 2 Sr are now 4.44 to 4.51 Å away), and lies 1.5 Å off the site. At a charge of −1, it has 1 Ca at 2.17 Å and 3 Sr at 2.42 to 2.47 Å, where As had 2 Mg at 2.65 Å, 1 Ca at 2.93 Å and 3 Sr at 3.15 Å (of which 1 Sr is now 5.35 Å away and 2 Mg are now 4.00 to 4.05 Å away), and lies 2.1 Å off the site, and one Ca atom has moved 0.7 Å towards the defect's site.", "At a charge of −3 it or the atoms near it can rearrange, but the best such structure that was found misses being stable by 0.73 eV where it comes nearest: it has 1 Ca at 2.18 Å and 3 Sr at 2.41 Å, where As had 2 Mg at 2.65 Å, 1 Ca at 2.93 Å and 3 Sr at 3.15 Å (of which 1 Sr is now 4.92 Å away and 2 Mg are now 4.00 to 4.07 Å away), and lies 2.1 Å off the site, and one Ca atom has moved 0.9 Å towards the defect's site.", "At a charge of 0 the defect can capture a hole from the valence-band top, which frees 1.11 eV. The atoms then move, by 3.8 amu^½ Å in mass-weighted distance, and give 0.42 eV to phonons, so the emission peaks at 0.69 eV. Of that relaxation, 0.10 eV is the correction for the cell's size, mostly for the ions' polarisation beyond it. The motion and its forces are only those within the cell. By the forces that set off that motion, the phonons' mean energy is 29 meV, and so the Huang–Rhys factor is 15. That makes the band 0.26 eV wide at half its height in the cold, and 0.37 eV at 300 K. The two states' parabolas cross 0.28 eV up, which is the classical barrier to capture without light. Any error in HSE06's gap passes into these energies. Stiff modes rule the phonons' mean energy, so the Huang–Rhys factor is a lower bound. In our tests in GaN, this method's emission peaks were 0.15 to 0.9 eV too low.", "The charge 0 is stable by only 0.10 eV, which is within this method's error, so it may not be stable at all. At a charge of −1 it has moved so far that it is really an interstitial beside a vacancy. Only the nearest neighbours are listed, so longer bonds may be left out."], "on_the_method": {"known_error": "Twenty donors' levels were 0.15 eV from measured ones on average, but the seven deeper than 0.1 eV were 0.4 off and the worst 1.4; formation energies were 0.5 eV off for Schottky and Frenkel pairs, nearly all in halides, and a like calculation of neutral oxygen vacancies was 0.8 eV off."}}, "run_times": {"this_property": ["Our DFT code, r²SCAN single point, 2 runs (10 atoms): 16 s (45 k-points) and 40 s (160 k-points) on 4 vCPUs (Intel Xeon).", "Our DFT code, r²SCAN single point with band energies, 2 runs (10 atoms, 45 k-points): 20 s (bands at 8 k-points) and 54 s (bands at 62 k-points) on 4 vCPUs (Intel Xeon).", "Our DFT code, HSE06 single point with band energies (10 atoms, 48 k-points, bands at 1 k-point): 2.4 min on 16 vCPUs (Intel Xeon).", "Our DFT code, r²SCAN single point with band energies (10 atoms, 80 k-points, bands at 4 k-points): 21 s on 4 vCPUs (Intel Xeon).", "Our DFT code, r²SCAN DFPT Γ-point phonons, permittivity and Born charges with their ground state (10 atoms, 80 k-points, further k-points of its own for the field's response): 56 s on 16 vCPUs (AMD EPYC).", "pydefect, finite-size charge corrections, 25 runs: 2 to 3 s each on 4 vCPUs, summing to 61 s.", "Its runs, timed or not, include those on the perfect crystal, and any on an element, but not those behind its hull of competing phases."]}}